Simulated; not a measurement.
{"formula": "K2Te", "space_group": "Fm-3m", "property": "relaxed structure and ground state", "method": {"name": "PBE0", "program": "dft", "in_general": "The crystal is relaxed with density functional theory in a plane-wave PAW code, using PBE0, a hybrid functional with a quarter of exact exchange, with spin. DFT starts from a learned potential's guess (PET-MAD or PET-OMat) where that lies near the starting structure, and from the starting structure too where the guess goes far. A few collinear magnetic orders are tried wherever a moment survives, and the relaxation keeps the starting symmetry unless such an order lowers it. All this is at 0 K, for perfectly ordered crystals, without zero-point energy, spin–orbit coupling, a Hubbard U or long-range dispersion forces. Here r²SCAN relaxes each crystal first and searches its magnetic orders. PBE0 then relaxes it again on a coarser k-mesh, and its energy is corrected to the usual mesh by the change that r²SCAN shows between the two. In HSE06, where we tested it, that leaves an error of about 2 meV per atom in an insulator, and up to 20 in a metal. Where both functionals give a crystal no moments and a gap of over 0.15 eV, and r²SCAN shows that the coarser mesh displaces its structure, that is corrected in the same way.", "caveats": ["Spin–orbit coupling, which is left out, may narrow this gap. In our tests on 257 tellurides, pooled over methods from PBE and r²SCAN to hybrids and G₀W₀, it took 0.2 eV off the gap in the median, and up to 0.6."]}, "structure": {"cell": {"a": 8.186}, "sites": [["K", "8c", 0.25, 0.25, 0.25], ["Te", "4a", 0, 0, 0]], "relaxed_in": "PBE0", "starting_structure": "a measured one from the Crystallography Open Database", "before_relaxation": {"space_group": "Fm-3m", "cell": {"a": 8.152}, "sites": [["K", "8c", 0.25, 0.25, 0.25], ["Te", "4a", 0, 0, 0]]}}, "values": {"volume_Å3_per_atom": 45.71, "density_g_per_cm3": 2.49, "formation_energy_eV_per_atom": -1.165, "band_gap_eV": 3.59, "least_direct_gap_eV": 3.64, "magnetic_order": "none"}, "measured": ["Measured at an unlisted temperature: a = 8.152 Å (Zintl et al., Zeitschrift für Elektrochemie und angewandte physikalische Chemie 40, 588, 1934; COD 1011377). Cells that old were often given in kX units, and so may be 0.2% too short. The relaxed volume is 1.3% larger."], "notes_on_the_results": {"notes": ["Relaxed K₂Te: space group Fm-3m, 3 atoms in the primitive cell, 45.71 Å³ per atom, 2.49 g/cm³", "Neighbours: K has 4 Te at 3.54 Å [KTe₄ tetrahedron]. Te has 8 K at 3.54 Å [TeK₈ cube].", "Formation energy: −1.165 eV per atom, from bcc K (space group Im-3m) and trigonal Te (space group P3_121).", "Magnetism: no moments.", "r²SCAN had relaxed the crystal to 45.65 Å³ per atom.", "Band gap (PBE0): 3.59 eV, indirect, from L to Γ. The least direct gap is 3.64 eV, at Γ. Spin–orbit coupling, which is left out, may narrow this gap. In our tests on 257 tellurides, pooled over methods from PBE and r²SCAN to hybrids and G₀W₀, it took 0.2 eV off the gap in the median, and up to 0.6. On this structure r²SCAN's gap is 2.59 eV, and its least direct gap is 2.64 eV."]}, "run_times": {"this_calculation": ["r²SCAN single point, 3 runs (3 atoms): from 3 s (7×7×7 k-mesh) to 4 s (4×4×4 k-mesh, spin-polarised) on 4 vCPUs, summing to 10 s.", "r²SCAN relaxation, 2 runs (3 atoms): 3 s (4×4×4 k-mesh, 4 steps) and 6 s (7×7×7 k-mesh, 2 steps) on 4 vCPUs.", "PBE0 relaxation (3 atoms, 4×4×4 k-mesh, 3 steps): 10 s on 16 vCPUs (AMD EPYC).", "r²SCAN single point with band energies, 2 runs (3 atoms, 4×4×4 k-mesh): 3 s (bands at 33 k-points) and 3 s (bands at 12 k-points) on 4 vCPUs.", "PBE0 single point with band energies (3 atoms, 4×4×4 k-mesh, bands at 1 k-point): 7 s on 16 vCPUs (Intel Xeon).", "Together these used 6.2 vCPU-minutes."]}}